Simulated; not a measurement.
{"formula": "Ti2VNi2Al5", "space_group": "P4/mbm", "property": "relaxed structure and formation energy", "method": {"name": "r²SCAN", "program": "dft", "known_error": "On magnetic metals in our tests, it missed measured formation enthalpies by 0.08 eV per atom and volumes by 2% on average. Its competing phases and elements may have used any of our builds. Put on one zero, their energies agreed within 0.13 meV per atom in nine of ten, but about one magnetic run in fifty ended in another state."}, "notes": ["A learned potential took the relaxation's first steps, and DFT finished it. No distortion of lower symmetry was looked for, except any that an order of spins or orbitals brings, so the crystal may be unstable against one.", "The hull is built from a list of measured and predicted phases of these elements, in the same method. Most of those were relaxed by a learned potential and then loosely by DFT, which in a few left the potential's cell as it was.", "In our tests the cohesive energies of 22 transition metals missed by 0.4 eV per atom on average, and a compound carries its elements' errors in proportion.", "The states at the Fermi level are averaged over about 0.1 eV.", "A label such as Al1 counts that element's sites, in the structure's order.", "Our list of phases has no other structure of this formula, so none was compared.", "r²SCAN can give a metal moments that are too large, or that the real one lacks, and can choose the wrong order."], "values": {"formation_energy_eV_per_atom": -0.461, "energy_above_hull_meV_per_atom": 91, "cohesive_energy_eV_per_atom": 4.59, "band_gap_eV": 0.0, "states_at_fermi_level_per_eV_per_atom": 0.6, "unenhanced_sommerfeld_coefficient_mJ_per_K2_per_mol_of_atoms": 1.42, "density_g_per_cm3": 4.59, "volume_Å3_per_atom": 14.45, "magnetic_order": "antiferromagnetic", "kind_of_order_is_decided_in_this_method": true, "net_moment_μB_per_formula_unit": 0.0, "dimensions_of_bonding": 3, "is_polar": false, "nearest_neighbours_Å": {"Ni–Al": 2.41, "Ti–Ni": 2.5, "V–Al": 2.7}, "neighbours": {"Ti": "3 Ni (1 at 2.50 and 2 at 2.62 Å), 10 Al (2 at 2.90, 4 at 2.94 and 4 at 3.03 Å) and 2 V at 3.19 Å", "V": "8 Al at 2.70 Å and 4 Ti at 3.19 Å", "Ni": "6 Al (2 at 2.41 and 4 at 2.48 Å) and 3 Ti (1 at 2.50 and 2 at 2.62 Å)", "Al1": "4 Ni at 2.41 Å, 4 Al at 2.59 Å and 4 Ti at 2.90 Å", "Al2": "2 Ni at 2.48 Å, 4 Al (1 at 2.59, 2 at 2.69 and 1 at 2.75 Å), 2 V at 2.70 Å and 4 Ti (2 at 2.94 and 2 at 3.03 Å)"}, "shortest_distances_of_other_pairs_Å": {"Ni–Ni": 2.92, "V–Ni": 3.46, "Ti–Ti": 3.85, "V–V": 3.85}, "lowest_mixture_of_other_formulas": [{"formula": "Ti6Ni7Al16", "space_group": "Fm-3m", "share_of_atoms": 0.703, "formation_energy_eV_per_atom": -0.604, "structure_is_from": "the Materials Project"}, {"formula": "V3Al", "space_group": "Fm-3m", "share_of_atoms": 0.133, "formation_energy_eV_per_atom": -0.278, "structure_is_from": "our own calculations"}, {"formula": "Ti2NiAl3", "space_group": "P6_3/mmc", "share_of_atoms": 0.127, "formation_energy_eV_per_atom": -0.544, "structure_is_from": "the Materials Project"}, {"formula": "Ti4Ni3Al5", "space_group": "Amm2", "share_of_atoms": 0.036, "formation_energy_eV_per_atom": -0.569, "structure_is_from": "our own calculations"}], "energy_above_that_mixture_meV_per_atom": 91}, "structure": {"cell": {"a": 8.668, "c": 3.846}, "sites": [["Ti", "4g", 0.1775, 0.6775, 0], ["V", "2a", 0, 0, 0], ["Ni", "4g", 0.3811, 0.8811, 0], ["Al", "2c", 0, 0.5, 0.5], ["Al", "8j", 0.0672, 0.2087, 0.5]], "relaxed_in": "r²SCAN", "before_relaxation": {"source": "a calculated one from the Alexandria database", "space_group": "P4/mbm", "cell": {"a": 8.664, "c": 3.878}, "sites": [["Ti", "4g", 0.1777, 0.6777, 0], ["V", "2a", 0, 0, 0], ["Ni", "4g", 0.3805, 0.8805, 0], ["Al", "2c", 0, 0.5, 0.5], ["Al", "8j", 0.0672, 0.2062, 0.5]]}}, "notes_on_the_results": {"notes": ["The formation energy is relative to ω-Ti (lower in r²SCAN than its usual form), bcc V, ferromagnetic fcc Ni and fcc Al."]}, "run_times": {"relaxation_and_ground_state": ["The learned potential PET-OMat, first guess at the structure, which DFT may not use (20 atoms): 11 s on 4 vCPUs (Intel Xeon).", "r²SCAN single point, 3 runs (20 atoms): from 15 s (160 k-points, light settings) to 34 s (32 k-points, spin-polarised) on 4 vCPUs (Intel Xeon), summing to 78 s.", "r²SCAN single point, 11 runs (spin-polarised): from 6 s (20 atoms, 160 k-points, light settings) to 36 s (40 atoms, 80 k-points, light settings) on 16 vCPUs, summing to 3.4 min.", "r²SCAN relaxation, 5 runs (spin-polarised, 5 steps): from 13 s to 35 s (both of those: 20 atoms, 126 k-points) on 16 vCPUs, summing to 1.8 min.", "r²SCAN single point with band energies (40 atoms, 160 k-points, bands at 61 k-points, spin-polarised): 94 s on 16 vCPUs (AMD EPYC).", "Together these used 1.9 vCPU-hours."]}}